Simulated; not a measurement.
{"formula": "CsEu(SeO4)2", "space_group": "R-3", "property": "orbital make-up of the electronic states", "method": {"name": "r²SCAN, with Löwdin's projections of the states", "program": "our DFT code", "known_error": "In our tests on 61 crystals, our DFT code and VASP agreed within 0.05 eV on a centre and 1 point on a share nine times in ten, but another choice of orbitals often changes a share by 10 to 60% of itself, and typically moves a centre by 0.1 eV, or by 0.3 for an early metal's d and 0.7 for a metal's p."}, "notes": ["Our DFT code projects the states on free atoms' orbitals, made orthogonal by Löwdin's method, and our own script averages over energy, so counts and shares are approximate.", "A shell's centre is the mean energy of the middle 80% of its filled states, over all its element's atoms, and its marks are the means around their 10% and 90% points. Its count includes its share of the bonds, so a formally empty shell has one too.", "What a shell has below the lowest energy that is counted, as in the 2s bands of N, O and F, is left out, so its count can be short.", "Energies are from the valence-band top, and states are counted down to −12 eV, or −17 for Cs 5p. A shell may have gaps between its marks, so its centre is a mean and needn't be a level. Weight in a distant band can pull a mark far out, and the centre too.", "The shares of the highest filled and the lowest empty state are means over any states that are degenerate with them. Those within 0.3 eV can differ, since a flatter band nearby can outweigh that state.", "The rest of the states lies in shells that aren't named, such as most elements' outer s, or in no orbital, as between the atoms. Most metals' empty p shells aren't projected on, so their neighbours' counts and shares take in part of that weight.", "The empty d shell of Cs isn't projected on, so the other atoms' shares take in part of that weight.", "The d shell of Eu is wide enough to take in part of the neighbours' states, so its weight in the filled states can be too high.", "These states are calculated without spin–orbit coupling, which would split Cs 5p, Eu 4f and Se 4p.", "The remaining notes are on the crystal's structure and ground state.", "r²SCAN puts Eu's filled 4f levels too high, which narrows the gap of a compound of divalent Eu or closes it, and its volume can be 5% too small. It also binds trivalent Eu too weakly, by about 0.6 eV for each Eu atom beyond its usual error, in our test against measurement.", "Beside the open 4f shell of trivalent Ce, Eu or Yb, the gap in r²SCAN usually opens at the 4f levels, and was 4 to 8 times too narrow in our tests on five oxides.", "r²SCAN can choose the wrong magnetic order, or give one to a crystal that really has none."], "caution": "The crystal's structure or ground state is in some doubt; see the notes after the results.", "values": {"filled_shells": {"Cs 5p": {"electrons_per_atom": 6.0, "centre_eV": -5.37, "lower_mark_eV": -5.7, "upper_mark_eV": -4.7}, "Eu 5d": {"electrons_per_atom": 1.1, "centre_eV": -3.21, "lower_mark_eV": -7.2, "upper_mark_eV": -1.1}, "Eu 4f": {"electrons_per_atom": 6.2, "centre_eV": -0.74, "lower_mark_eV": -1.6, "upper_mark_eV": -0.1}, "Se 4p": {"electrons_per_atom": 1.4, "centre_eV": -5.22, "lower_mark_eV": -5.8, "upper_mark_eV": -3.7}, "O 2p": {"electrons_per_atom": 4.8, "centre_eV": -2.07, "lower_mark_eV": -5.6, "upper_mark_eV": -0.4}}, "shares_within_0.3_eV_of_the_valence_band_top_percent": {"Eu 4f": 52, "O 2p": 46, "the rest": 2}, "shares_within_0.3_eV_of_the_conduction_band_bottom_percent": {"Eu 4f": 85, "O 2p": 13, "the rest": 1}, "shares_of_the_highest_filled_state_percent": {"O 2p": 51, "Eu 4f": 47, "the rest": 2}, "shares_of_the_lowest_empty_state_percent": {"Eu 4f": 89, "O 2p": 9, "the rest": 2}, "other_spins_edge_below_the_valence_band_top_eV": 0.23, "other_spins_edge_above_the_conduction_band_bottom_eV": 3.84, "top_and_bottom_have_opposite_spins": false}, "structure": {"cell": {"a": 5.451, "c": 26.057}, "sites": [["Cs", "3a", 0, 0, 0], ["Eu", "3b", 0, 0, 0.5], ["Se", "6c", 0, 0, 0.2406], ["O", "6c", 0, 0, 0.3026], ["O", "18f", 0.0226, 0.2952, 0.2186]], "relaxed_in": "r²SCAN", "starting_structure": "a guess, made by putting other elements into another crystal's structure, and relaxing or resizing it with learned potentials"}, "ground_state": {"method": "r²SCAN", "program": "our DFT code", "energy_above_hull_meV_per_atom": 0, "magnetic_order": "ferromagnetic", "kind_of_order_is_decided_in_this_method": false}, "notes_on_the_results": {"notes": ["The highest energy at which Cs 5p holds most of the states is −5.30 eV, with no empty range between that and the next filled states.", "The remaining notes are on the crystal's structure and ground state.", "Its Eu has a moment of about 6 μB, which marks it as trivalent, or nearly so. The real trivalent ion has no moment in its ground state, since its orbital moment, which is left out here, cancels its spin. r²SCAN also puts its one empty majority-spin 4f level at or just above the Fermi level, which closes any real gap or makes it far too narrow.", "The magnetic order is undecided, since the lowest states are too close to rank with confidence."]}, "run_times": {"this_property": ["Our DFT code, r²SCAN single point with density of states (12 atoms, 7×7×7 k-mesh, 12×12×12 k-mesh for the density of states, spin-polarised): 37 s on 16 vCPUs (AMD EPYC)."]}}